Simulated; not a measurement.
{"formula": "AgGe2BO6", "space_group": "C2/c", "property": "relaxed structure and formation energy", "method": {"name": "r²SCAN", "program": "dft", "known_error": "On oxides and halides in our tests, it missed measured formation enthalpies by 0.07 eV per atom and volumes by 1% on average. Its competing phases and elements may have used any of our builds. Put on one zero, their energies agreed within 0.13 meV per atom in nine of ten, but about one magnetic run in fifty ended in another state."}, "notes": ["A learned potential took the relaxation's first steps, and DFT finished it. No distortion of lower symmetry was looked for, except any that an order of spins or orbitals brings, so the crystal may be unstable against one.", "The hull is built from a list of measured and predicted phases of these elements, in the same method. Most of those were relaxed by a learned potential and then loosely by DFT, which in a few left the potential's cell as it was.", "In our tests the cohesive energies of 22 transition metals missed by 0.4 eV per atom on average, and a compound carries its elements' errors in proportion.", "A label such as O1 counts that element's sites, in the structure's order.", "Our list of phases has no other structure of this formula, so none was compared.", "r²SCAN puts Cu's and Ag's filled d levels too high, so such a compound's gap is typically 0.8 to 1.5 eV too narrow, and can close."], "structure": {"cell": {"a": 10.079, "b": 10.261, "c": 5.72, "beta": 121.53}, "sites": [["Ag", "4e", 0, 0.1352, 0.25], ["Ge", "8f", 0.1961, 0.4148, 0.0694], ["B", "4e", 0, 0.8028, 0.25], ["O", "8f", 0.0916, 0.2707, 0.0045], ["O", "8f", 0.1039, 0.111, 0.7063], ["O", "8f", 0.1477, 0.4788, 0.7518]], "relaxed_in": "r²SCAN", "before_relaxation": {"source": "a calculated one from the Alexandria database", "space_group": "C2/c", "cell": {"a": 10.261, "b": 10.509, "c": 5.752, "beta": 121.38}, "sites": [["Ag", "4e", 0, 0.1383, 0.25], ["Ge", "8f", 0.2024, 0.4145, 0.0726], ["B", "4e", 0, 0.7953, 0.25], ["O", "8f", 0.0915, 0.2762, 0.0043], ["O", "8f", 0.1008, 0.1192, 0.7004], ["O", "8f", 0.1569, 0.4765, 0.7535]]}}, "values": {"formation_energy_eV_per_atom": -1.706, "energy_above_hull_meV_per_atom": 60, "cohesive_energy_eV_per_atom": 5.09, "band_gap_eV": 2.24, "gap_is_direct": false, "least_direct_gap_eV": 2.27, "density_g_per_cm3": 4.74, "volume_Å3_per_atom": 12.61, "magnetic_order": "none", "dimensions_of_bonding": 3, "is_polar": false, "nearest_neighbours_Å": {"B–O": 1.46, "Ge–O": 1.74, "Ag–O": 2.26}, "neighbours": {"Ag": "6 O (2 at 2.26, 2 at 2.47 and 2 at 2.80 Å)", "Ge": "4 O (2 at 1.74 and 2 at 1.75 Å) [GeO₄ tetrahedron, angles 103 to 114°]", "B": "4 O (2 at 1.46 and 2 at 1.49 Å)", "O1": "1 B at 1.46 Å, 1 Ge at 1.74 Å (B–O–Ge 130°) and 1 Ag at 2.47 Å", "O2": "1 B at 1.49 Å, 1 Ge at 1.75 Å (B–O–Ge 127°) and 2 Ag at 2.26 and 2.80 Å", "O3": "2 Ge at 1.74 and 1.75 Å (148° apart)"}, "shortest_distances_of_other_pairs_Å": {"Ag–B": 2.93, "Ge–Ge": 3.35, "Ag–Ge": 3.5, "Ag–Ag": 3.98}, "lowest_mixture_of_other_formulas": [{"formula": "GeO2", "space_group": "P4_2/mnm", "share_of_atoms": 0.57, "formation_energy_eV_per_atom": -1.818, "structure_is_from": "the Materials Project"}, {"formula": "Ag3B5O9", "space_group": "P2_12_12_1", "share_of_atoms": 0.34, "formation_energy_eV_per_atom": -1.956, "structure_is_from": "the Materials Project"}, {"formula": "Ag4GeO4", "space_group": "P4_2/n", "share_of_atoms": 0.09, "formation_energy_eV_per_atom": -0.717, "structure_is_by_analogy": true}], "energy_above_that_mixture_meV_per_atom": 60}, "notes_on_the_results": {"notes": ["Through its 6 O, Ag shares edges with 2 Ag and 3 B, and corners with 6 Ge. Through its 4 O, Ge shares corners with 3 Ag, 2 Ge (Ge–O–Ge 148°) and 2 B. Through its 4 O, B shares edges with 3 Ag, and corners with 4 Ge.", "The formation energy is relative to fcc Ag, diamond Ge, α-rhombohedral B and O₂ molecules.", "The Ag₄GeO₄ in the mixture lies 17 meV per atom below a measured form, which is in space group P-1 (COD 8103406).", "No moments survive from a start with parallel spins.", "The band gap is indirect, from a point near k = (0.18, 0.38, 0.13) to Γ. The least direct gap lies at Γ. Here k is in the reciprocal axes of the conventional cell."]}, "run_times": {"relaxation_and_ground_state": ["The learned potential PET-MAD, first guess at the structure, which DFT may not use (20 atoms): 16 s on 4 vCPUs (AMD EPYC).", "r²SCAN single point (20 atoms, 36 k-points, spin-polarised): 20 s on 4 vCPUs (AMD EPYC).", "r²SCAN single point (20 atoms, 168 k-points): 12 s on 16 vCPUs (AMD EPYC).", "r²SCAN relaxation (20 atoms, 36 k-points, 6 steps): 8 s on 16 vCPUs (AMD EPYC).", "r²SCAN single point with band energies, 2 runs (20 atoms, 36 k-points): 6 s (bands at 37 k-points) and 13 s (bands at 109 k-points) on 16 vCPUs (AMD EPYC).", "r²SCAN single point with band energies (20 atoms, 36 k-points, bands at 17 k-points): 17 s on 4 vCPUs (AMD EPYC).", "Together these used 14 vCPU-minutes."]}}